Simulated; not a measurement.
{"formula": "Sr2AgRuO6", "space_group": "R3", "property": "effective masses", "method": {"name": "r²SCAN without spin–orbit coupling or phonons, as the bare bands' conductivity masses, averaged over each edge's carriers at 300 K", "program": "The DFT code and BoltzTraP2 26.3.1", "known_error": "Our tests don't cover masses that fail their checks, or that are from a gap under 0.1 eV."}, "notes": ["Carrier masses, by BoltzTraP2 on the DFT code's bands in r²SCAN without spin–orbit coupling, whose gap is 0.09 eV. They are averaged over the carriers in all of a band edge's valleys at 300 K, with one relaxation time. Below, k is in the reciprocal axes of the conventional cell. The figures in these notes are only a guide, and aren't given as values.", "The remaining notes are on the crystal's structure and ground state.", "r²SCAN can choose the wrong magnetic order, or give one to a crystal that really has none."], "caution": "Some of these results are doubtful; see the notes after them.", "values": {"electron_mass_mₑ": null, "hole_mass_mₑ": null}, "structure": {"cell": {"a": 5.796, "c": 13.63}, "sites": [["Ag", "3a", 0, 0, 0], ["Sr", "3a", 0, 0, 0.2524], ["Sr", "3a", 0, 0, 0.7505], ["Ru", "3a", 0, 0, 0.5062], ["O", "9b", 0.0428, 0.6025, 0.2634], ["O", "9b", 0.1087, 0.353, 0.1032]], "relaxed_in": "r²SCAN", "starting_structure": "a calculated one from the Alexandria database"}, "ground_state": {"method": "r²SCAN", "program": "dft", "energy_above_hull_meV_per_atom": 71, "magnetic_order": "ferrimagnetic"}, "notes_on_the_results": {"notes": ["Electrons, whose edge lies at a point near k = (0.07, 0.38, 0.58): 1.44 mₑ in the ab plane and 0.67 along c, with a harmonic mean of 1.05. Their density-of-states mass, that of one band with both spins which would hold as many carriers as all their valleys do, is 2.15 mₑ. At the edge's own wavevector, the next band of its spin lies 0.45 eV higher. Among the states within 0.1 eV of the edge, that vertical distance falls to about 0.23 eV. The other spin's edge lies about 0.86 eV higher.", "Holes, whose edge lies at a point near k = (0.02, 0.53, 0.37): 3.68 mₑ in the ab plane and 2.19 along c, with a harmonic mean of 3.00. Their density-of-states mass, that of one band with both spins which would hold as many carriers as all their valleys do, is 7.65 mₑ. At the edge's own wavevector, the next band of its spin lies 0.38 eV lower. Among the states within 0.1 eV of the edge, that vertical distance falls to about 0.08 eV. The other spin's edge lies about 0.17 eV lower.", "With a gap under 0.1 eV the masses are unsure, since a slight error in the levels could close it, or change a light mass greatly.", "The remaining notes are on the crystal's structure and ground state.", "Without a U, the gap in r²SCAN of a compound with moments on an open d shell can be several times too narrow.", "The ground state leaves out spin–orbit coupling, which is strong on Ru, and can change or remove the moments, and with them the order and any gap."]}, "run_times": {"this_property": ["r²SCAN single point with band energies, 6 runs (10 atoms, 7×7×7 k-mesh, spin-polarised): from 10 s (bands at 2 k-points) to 38 s (bands at 320 k-points) on 16 vCPUs (AMD EPYC), summing to 2.6 min.", "BoltzTraP2, band interpolation and Boltzmann transport (10 atoms, 7 bands, 551 irreducible k-points): 12 s on 4 vCPUs (AMD EPYC).", "Together these used 42 vCPU-minutes."]}}